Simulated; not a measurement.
{"formula": "Cu2ZnGeS4", "space_group": "I-4", "property": "relaxed structure and ground state", "method": {"name": "r²SCAN0", "program": "dft", "in_general": "The crystal is relaxed with density functional theory in a plane-wave PAW code, using r²SCAN0, a hybrid of r²SCAN with a quarter of exact exchange, with spin. DFT starts from a learned potential's guess (PET-MAD or PET-OMat) where that lies near the starting structure, and from the starting structure too where the guess goes far. A few collinear magnetic orders are tried wherever a moment survives, and the relaxation keeps the starting symmetry unless such an order lowers it. All this is at 0 K, for perfectly ordered crystals, without zero-point energy, spin–orbit coupling, a Hubbard U or long-range dispersion forces. Here r²SCAN relaxes each crystal first and searches its magnetic orders. r²SCAN0 then relaxes it again on a coarser k-mesh, and its energy is corrected to the usual mesh by the change that r²SCAN shows between the two. In HSE06, where we tested it, that leaves an error of about 2 meV per atom in an insulator, and up to 20 in a metal. Where both functionals give a crystal no moments and a gap of over 0.15 eV, and r²SCAN shows that the coarser mesh displaces its structure, that is corrected in the same way.", "caveats": ["r²SCAN0 is meant for wide gaps. In our tests, those that it put under 5 eV were 0.8 eV too wide on average."]}, "structure": {"cell": {"a": 5.329, "c": 10.484}, "sites": [["Cu", "2a", 0, 0, 0], ["Cu", "2c", 0, 0.5, 0.25], ["Zn", "2b", 0, 0, 0.5], ["Ge", "2d", 0, 0.5, 0.75], ["S", "8g", 0.2394, 0.2565, 0.8719]], "relaxed_in": "r²SCAN0", "starting_structure": "a calculated one from the Materials Cloud three-dimensional crystals database, as copied in the data set Massive Atomic Diversity", "before_relaxation": {"space_group": "I-4", "cell": {"a": 5.267, "c": 10.484}, "sites": [["Cu", "2a", 0, 0, 0], ["Cu", "2c", 0, 0.5, 0.25], ["Zn", "2b", 0, 0, 0.5], ["Ge", "2d", 0, 0.5, 0.75], ["S", "8g", 0.2442, 0.2461, 0.8736]]}}, "values": {"volume_Å3_per_atom": 18.61, "density_g_per_cm3": 4.39, "formation_energy_eV_per_atom": -0.67, "band_gap_eV": 3.05, "least_direct_gap_eV": 3.05, "magnetic_order": "none"}, "notes_on_the_results": {"notes": ["Relaxed Cu₂ZnGeS₄: space group I-4, 8 atoms in the primitive cell, 18.61 Å³ per atom, 4.39 g/cm³", "Neighbours: Cu1 has 4 S at 2.30 Å [CuS₄ tetrahedron]. Cu2 has 4 S at 2.33 Å [CuS₄ tetrahedron]. Zn has 4 S at 2.33 Å [ZnS₄ tetrahedron]. Ge has 4 S at 2.22 Å [GeS₄ tetrahedron]. S has 1 Ge at 2.22 Å, 2 Cu at 2.30 and 2.33 Å and 1 Zn at 2.33 Å. The shortest Cu–Cu distance is 3.74 Å, Cu–Zn 3.74 Å, Cu–Ge 3.74 Å and Zn–Ge 3.74 Å.", "Formation energy: −0.670 eV per atom, from fcc Cu (space group Fm-3m), hcp Zn (space group P6_3/mmc), Ge (space group Fd-3m) and orthorhombic S₈ (space group Fddd).", "Magnetism: no moments.", "r²SCAN had relaxed the crystal to 18.53 Å³ per atom.", "Band gap (r²SCAN0): 3.05 eV, direct, at Γ. On this structure r²SCAN's gap is 1.20 eV, and direct. r²SCAN0 is meant for wide gaps. In our tests, those that it put under 5 eV were 0.8 eV too wide on average."]}, "run_times": {"this_calculation": ["r²SCAN single point, 4 runs (8 atoms): from 5 s (32 k-points) to 17 s (75 k-points, spin-polarised) on 4 vCPUs (AMD EPYC), summing to 42 s.", "r²SCAN relaxation (8 atoms, 75 k-points, 4 steps): 5 s on 4 vCPUs (AMD EPYC).", "r²SCAN0 relaxation (8 atoms, 32 k-points, 5 steps): 35 s on 16 vCPUs (Intel Xeon).", "r²SCAN single point with band energies, 2 runs (8 atoms, 75 k-points): 5 s (bands at 3 k-points) and 10 s (bands at 80 k-points) on 4 vCPUs (AMD EPYC).", "r²SCAN0 single point with band energies (8 atoms, 5×5×5 k-mesh, bands at 1 k-point): 63 s on 16 vCPUs (Intel Xeon).", "Together these used 30 vCPU-minutes."]}}